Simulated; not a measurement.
{"formula": "NiPt3Ge", "space_group": "Pnma", "property": "relaxed structure and formation energy", "method": {"name": "r²SCAN", "program": "our DFT code", "known_error": "On magnetic metals in our tests, it missed measured formation enthalpies by 0.08 eV per atom and volumes by 2% on average. Its competing phases and elements may have used any of our builds. Put on one zero, their energies agreed within 0.13 meV per atom in nine of ten, but about one magnetic run in fifty ended in another state."}, "notes": ["A learned potential took the relaxation's first steps, and DFT finished it. No distortion of lower symmetry was looked for, except any that an order of spins or orbitals brings, so the crystal may be unstable against one.", "The values with spin–orbit coupling rest on a further run, with no atom moved and the spins started along c. All the others leave it out. In our tests on six compounds, our DFT code and VASP differed by 0.01 eV per atom on average in the coupling's effect on the formation energy.", "The hull is built from a list of measured and predicted phases of these elements, in the same method. Most of those were relaxed by a learned potential and then loosely by DFT, which in a few left the potential's cell as it was.", "In our tests the cohesive energies of 22 transition metals missed by 0.4 eV per atom on average, and a compound carries its elements' errors in proportion.", "The states at the Fermi level are averaged over about 0.1 eV.", "A label such as Pt1 counts that element's sites, in the structure's order.", "The formation energy is relative to ferromagnetic fcc Ni, fcc Pt and diamond Ge.", "Our list of phases has no other structure of this formula, so none was compared.", "r²SCAN can give a metal moments that are too large, or that the real one lacks, and can choose the wrong order."], "values": {"formation_energy_eV_per_atom": -0.247, "energy_above_hull_meV_per_atom": 63, "cohesive_energy_eV_per_atom": 5.36, "band_gap_eV": 0.0, "states_at_fermi_level_per_eV_per_atom": 0.57, "unenhanced_sommerfeld_coefficient_mJ_per_K2_per_mol_of_atoms": 1.34, "density_g_per_cm3": 16.45, "volume_Å3_per_atom": 14.47, "magnetic_order": "antiferromagnetic", "kind_of_order_is_decided_in_this_method": true, "net_moment_μB_per_formula_unit": 0.0, "formation_energy_with_spin_orbit_eV_per_atom": -0.22, "band_gap_with_spin_orbit_eV": 0.0, "states_at_fermi_level_with_spin_orbit_per_eV_per_atom": 0.57, "dimensions_of_bonding": 3, "is_polar": false, "nearest_neighbours_Å": {"Pt–Ge": 2.49, "Ni–Pt": 2.59}, "neighbours": {"Ni": "8 Pt at 2.59 to 2.75 Å, 2 Ni at 2.62 Å and 2 Ge at 2.75 Å [cuboctahedron]", "Pt1": "3 Ni (1 at 2.60 and 2 at 2.69 Å), 3 Ge (1 at 2.63, 1 at 2.72 and 1 at 3.09 Å) and 6 Pt (2 at 2.75, 2 at 2.80 and 2 at 2.87 Å) [distorted cuboctahedron]", "Pt2": "3 Ge (1 at 2.56 and 2 at 2.57 Å), 4 Ni (1 at 2.59, 2 at 2.69 and 1 at 2.75 Å) and 6 Pt at 2.75 to 3.17 Å", "Pt3": "2 Ge at 2.49 Å, 1 Ni at 2.61 Å and 8 Pt at 2.76 to 3.17 Å", "Ge": "8 Pt (7 at 2.49 to 2.72 and 1 at 3.09 Å) and 2 Ni at 2.75 Å"}, "shortest_distances_of_other_pairs_Å": {"Ge–Ge": 3.92}, "lowest_mixture_of_other_formulas": [{"formula": "Pt2Ge", "space_group": "I4/mmm", "share_of_atoms": 0.6, "formation_energy_eV_per_atom": -0.428, "structure_is_by_analogy": true}, {"formula": "NiPt", "space_group": "P4/mmm", "share_of_atoms": 0.4, "formation_energy_eV_per_atom": -0.132, "structure_is_from": "the Materials Project"}], "energy_above_that_mixture_meV_per_atom": 63}, "structure": {"cell": {"a": 5.331, "b": 3.919, "c": 13.847}, "sites": [["Ni", "4c", 0.1215, 0.25, 0.0419], ["Pt", "4c", 0.0938, 0.25, 0.8541], ["Pt", "4c", 0.1359, 0.25, 0.4469], ["Pt", "4c", 0.2431, 0.25, 0.2246], ["Ge", "4c", 0.1019, 0.25, 0.631]], "relaxed_in": "r²SCAN", "before_relaxation": {"source": "a calculated one from the Alexandria database", "space_group": "Pnma", "cell": {"a": 5.477, "b": 3.913, "c": 13.83}, "sites": [["Ni", "4c", 0.1251, 0.25, 0.041], ["Pt", "4c", 0.0813, 0.25, 0.8534], ["Pt", "4c", 0.134, 0.25, 0.4393], ["Pt", "4c", 0.2426, 0.25, 0.2292], ["Ge", "4c", 0.1225, 0.25, 0.6256]]}}, "notes_on_the_results": {"notes": ["The relaxed crystal is itself among the listed phases, one from Alexandria."]}, "run_times": {"relaxation_and_ground_state": ["The learned potential PET-OMat, first guess at the structure, which DFT may not use (20 atoms): 8 s on 4 vCPUs (AMD EPYC).", "Our DFT code, r²SCAN single point, 2 runs (20 atoms): 37 s (112 k-points, light settings) and 72 s (40 k-points, spin-polarised) on 4 vCPUs (Intel Xeon).", "Our DFT code, r²SCAN single point, 16 runs (spin-polarised): from 19 s (20 atoms, 112 k-points, light settings) to 2.3 min (40 atoms, 60 k-points, light settings) on 16 vCPUs, summing to 15 min.", "Our DFT code, r²SCAN relaxation, 2 runs (spin-polarised): 82 s (20 atoms, 140 k-points, 9 steps) and 2.6 min (40 atoms, 72 k-points, 8 steps) on 16 vCPUs (Intel Xeon).", "Our DFT code, r²SCAN single point with band energies (40 atoms, 160 k-points, bands at 156 k-points, spin-polarised): 5.0 min on 16 vCPUs (Intel Xeon).", "Our DFT code, r²SCAN single point with density of states (40 atoms, 42 k-points, 336-point k-mesh for the density of states, spin-polarised): 3.6 min on 16 vCPUs (Intel Xeon).", "Our DFT code, r²SCAN+SOC single point with density of states (40 atoms, 42 k-points, 336-point k-mesh for the density of states): 13 min on 16 vCPUs (Intel Xeon).", "Together these used 11 vCPU-hours."]}}